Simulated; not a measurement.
{"formula": "Sr2Ca6Ni", "space_group": "Fm-3m", "property": "orbital make-up of the electronic states", "method": {"name": "r²SCAN, with Löwdin's projections of the states", "program": "our DFT code", "known_error": "In our tests on 61 crystals, our DFT code and VASP agreed within 0.05 eV on a centre and 1 point on a share nine times in ten, but another choice of orbitals often changes a share by 10 to 60% of itself, and typically moves a centre by 0.1 eV, or by 0.3 for an early metal's d and 0.7 for a metal's p."}, "notes": ["Our DFT code projects the states on free atoms' orbitals, made orthogonal by Löwdin's method, and our own script averages over energy, so counts and shares are approximate.", "A shell's centre is the mean energy of the middle 80% of its filled states, over all its element's atoms, and its marks are the means around their 10% and 90% points. Its count includes its share of the bonds, so a formally empty shell has one too.", "Energies are from the Fermi level, and states are counted down to −12 eV. A shell may have gaps between its marks, so its centre is a mean and needn't be a level. Weight in a distant band can pull a mark far out, and the centre too.", "Densities of states are of both spins, and are converged to about 5%, except beside narrow peaks and in dips. Those at the Fermi level are averaged over about 0.1 eV, so beside a steep edge they take in its tail.", "The rest of the states lies in shells that aren't named, such as most elements' outer s, or in no orbital, as between the atoms. Most metals' empty p shells aren't projected on, so their neighbours' counts and shares take in part of that weight.", "The empty d shells of Sr and Ca are projected on for the shares, and not for the counts.", "The d shells of Sr and Ca are wide enough to take in part of the neighbours' states, so their weight at the Fermi level can be too high.", "The remaining notes are on the crystal's structure and ground state.", "r²SCAN can give a metal moments that are too large, or that the real one lacks, and can choose the wrong order."], "structure": {"cell": {"a": 11.397}, "sites": [["Sr", "8c", 0.25, 0.25, 0.25], ["Ca", "24e", 0.244, 0, 0], ["Ni", "4a", 0, 0, 0]], "relaxed_in": "r²SCAN", "starting_structure": "a calculated one from the Alexandria database"}, "values": {"filled_shells": {"Ni 3d": {"electrons_per_atom": 9.2, "centre_eV": -1.65, "lower_mark_eV": -1.8, "upper_mark_eV": -1.4}}, "states_at_the_fermi_level_per_eV_per_atom": 0.59, "mean_states_per_eV_per_atom_in_ranges_from_the_fermi_level": {"−1.5 to 0 eV": 0.74, "−0.3 to 0 eV": 0.77, "0 to 0.3 eV": 0.82, "0 to 1.5 eV": 1.38}, "shares_at_the_fermi_level_percent": {"Ca 3d": 40, "Sr 4d": 25, "Ni 3d": 2, "the rest": 33}, "states_at_the_fermi_level_per_eV_per_atom_of_its_element": {"Sr 4d": 0.67, "Ca 3d": 0.36, "Ni 3d": 0.099}}, "ground_state": {"method": "r²SCAN", "program": "our DFT code", "energy_above_hull_meV_per_atom": 18, "magnetic_order": "ferromagnetic"}, "notes_on_the_results": {"notes": ["Within 1.5 eV of the Fermi level the density of states, per eV and atom and averaged over about 0.1 eV, is highest (2.17) at +1.30 eV. Within 1.5 eV of the Fermi level it is lowest (0.59) at −0.90 eV."]}, "run_times": {"this_property": ["Our DFT code, r²SCAN single point with density of states, 2 runs (9 atoms, 6×6×6 k-mesh, 10×10×10 k-mesh for the density of states, spin-polarised): 33 to 35 s each on 16 vCPUs (AMD EPYC).", "Of these, the runs added for the analysis of the shells (methods run: r²SCAN) used 8.8 vCPU-minutes.", "Of these, the runs added for the analysis of the Fermi level (methods run: r²SCAN) used 9.3 vCPU-minutes.", "A calculation may also rest on runs that weren't added for it."]}}